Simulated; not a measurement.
{"formula": "Sr3Pm2UP6", "space_group": "C2/m", "property": "refractive index and optical absorption", "method": {"name": "r²SCAN+rVV10 by independent particles, moved to HSE06's gap, without excitons, local fields, phonons or spin–orbit coupling", "program": "our DFT code", "known_error": "We have no test with 4f electrons held in the core, and in our tests on 54 other crystals with direct gaps over 1.2 eV, it missed the refractive index measured below the gap by 3% on average."}, "notes": ["The onsets share the error of HSE06's gap. In our three tests on gaps that end in an empty f level, HSE06 without spin–orbit coupling lay 0 to 1.1 eV above the measured optical gap.", "Coordinates of k are in the reciprocal axes of the conventional cell.", "The remaining notes are on the crystal's structure and ground state.", "Pm is calculated as trivalent, with its 4f electrons held in the core, so their moment and levels are left out. Its PAW file is pslibrary's, regenerated with an added f projector that was set by agreement with VASP.", "With spin–orbit coupling a gap in r²SCAN+rVV10 is usually too narrow, so it needn't be nearer the real one than the gap without.", "The ground state's values with spin–orbit coupling are our DFT code's without it, plus the changes that VASP finds in r²SCAN, since our DFT code can't add it with our PAW files that hold 4f electrons in the core."], "caution": "Some of these results are doubtful; see the notes after them.", "values": {"refractive_index_at_long_wavelengths": 3.37, "electronic_permittivity": 11.4, "refractive_index_at_589_nm": 3.85, "refractive_index_at_589_nm_by_polarisation": {"perpendicular to the ab plane": 3.19, "along a": 4.13, "along b": 4.18}, "birefringence_at_long_wavelengths": 0.258, "birefringence_at_589_nm": 0.997, "abbe_number": null, "onset_of_direct_absorption_at_1_per_μm_eV": 1.3, "onset_above_band_gap_eV": 0.06, "onset_of_direct_absorption_at_10_per_μm_eV": 1.64, "direct_absorption_at_589_nm_per_μm": 29, "efficiency_of_an_ideal_solar_cell_0.5_μm_thick_by_direct_absorption_percent": 30.7}, "structure": {"cell": {"a": 7.211, "b": 12.482, "c": 7.356, "beta": 109.13}, "sites": [["Sr", "2a", 0, 0, 0], ["Sr", "4g", 0, 0.3293, 0], ["Pm", "4h", 0, 0.166, 0.5], ["U", "2d", 0, 0.5, 0.5], ["P", "4i", 0.2637, 0, 0.7184], ["P", "8j", 0.2285, 0.3443, 0.7195]], "relaxed_in": "r²SCAN+rVV10", "starting_structure": "a calculated one from the Alexandria database"}, "ground_state": {"method": "r²SCAN+rVV10", "program": "our DFT code", "energy_above_hull_meV_per_atom": 29, "magnetic_order_without_4f_moments": "none"}, "notes_on_the_results": {"notes": ["Every transition is moved up by 0.51 eV, which makes the least direct gap 1.27 eV, as in HSE06. The band gap in HSE06 is 1.24 eV, and without phonons nothing is absorbed between the two.", "The transition across r²SCAN+rVV10's least direct gap, at the zone-boundary point k = (0, 1, 0.5), is weak: its Kane energy 2|p|²/m is 0.08 eV, as a mean over polarisations. The first transition at that point whose mean Kane energy is 1 eV or more lies 2.10 eV higher.", "Some polarisation reaches 1 per μm at 1.28 eV, and at 1.37 eV all of them do, a spread of 0.10 eV. The first polarisation lies along b and the last along c, 90° apart.", "Up to 8 eV, the mean ε₂, smoothed by 0.1 eV, has peaks of 14 at 2.3 eV and 8.8 at 6.5 eV.", "Light of 589 nm lies above the direct gap, so the index there is the real part of a complex one, which we haven't tested and which can change fast with the wavelength. The mean index doesn't rise from 656 nm to 486, where it is 4.11 and 3.19, so it has no Abbe number.", "Sunlight (AM1.5G) offers 38.2 mA/cm² above the band gap of 1.24 eV, of which a film 500 nm thick on a mirror, with no reflection at its front, absorbs 35.6. With only the radiative loss of a perfect absorber with that gap, a film's efficiency would be 30.7%.", "With an empty 5f shell, the real absorption can begin far under HSE06's gap. UO₃'s begins about 1 eV under it (Wei et al., Chem. Sci. 16, 6744, 2025), and uranyl salts absorb from 2.5 eV (Skrodzki et al., Sci. Rep. 8, 11629, 2018), though our HSE06 gives UO₂F₂ a gap of 5.0 eV. If p, d or f levels of uranium form a band edge, spin–orbit coupling mixes them, which can brighten a weak or forbidden transition, though not one that parity forbids, and can shrink the spread between polarisations. The 4f electrons of Pm are held in the core, so every transition from or to them is missing, and the real crystal can absorb light below these onsets. r²SCAN+rVV10 misplaces the f levels of uranium, so the transitions from or to them are unreliable.", "Spin–orbit coupling, which is left out, narrows the least direct gap by an estimated 0.12 eV, and may move the onsets by as much.", "The remaining notes are on the crystal's structure and ground state.", "The ground state's band edges weren't searched for again with spin–orbit coupling, so its gap with that may be too wide.", "At its size, the gap in r²SCAN+rVV10 is typically 20 to 40% too narrow, by our tests, and can be under half the real one."]}, "run_times": {"this_property": ["Our DFT code, HSE06 single point with band energies (12 atoms, 63 k-points, bands at 6 k-points): 4.8 min on 16 vCPUs (Intel Xeon).", "Our DFT code, r²SCAN+rVV10 single point with independent-particle optics (12 atoms, 96 k-points, 48-point k-mesh for the optics, 142 bands, k·p interpolation between the k-points): 2.7 min on 4 vCPUs (Intel Xeon).", "Our DFT code, r²SCAN+rVV10 single point with independent-particle optics (12 atoms, 96 k-points, 1 k-point for the optics, 56 empty bands): 27 s on 16 vCPUs (Intel Xeon).", "Together these used 94 vCPU-minutes."]}}